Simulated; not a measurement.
{"formula": "In4S3", "space_group": "Pnnm", "property": "lattice thermal conductivity", "of": {"temperature_K": 300}, "method": {"name": "the phonons' Boltzmann equation with three-phonon, four-phonon and isotope scattering, and wave-like tunnelling between branches, on forces from r²SCAN+rVV10", "program": "The DFT code, phono3py 4.13 and FourPhonon 1.3, with our own scripts for the force constants", "known_error": "In our test of r²SCAN near 300 K on 7 crystals with such strongly damped phonons, it was typically a factor of 1.4 from the measured value, and mostly too low."}, "notes": ["The conductivity is a mean over directions, for the perfect lattice as it is at 0 K, whether or not that survives to this temperature.", "The force constants were fitted to the forces in 50 randomly displaced supercells, with Born charges found by perturbation theory with r²SCAN.", "The strongest bonds set the cubic forces' share, which says little of a loosely held atom.", "The carriers' medians are weighted by the heat that each mode carries, and that of the free path needn't be the product of the other two. These medians follow whichever modes still carry the heat, so more scattering can raise them.", "The carriers' speed along a direction is only its part that way, and the figures that name no direction are of the mean.", "Branches are counted from the lowest at each wavevector.", "The phonons' mesh has 195 wavevectors, and a listed mode's share of the heat is that of all its equivalent wavevectors together. The modes nearest Γ also stand for the longer waves that the mesh misses, so their shares, and those of the lowest frequencies, depend on the mesh. The four-phonon rates are sampled at random, so the lifetime and share of a mode that is scattered mostly that way can be far off.", "Tunnelling between branches is in the conductivity, and is left out of the shares of the heat and of the medians.", "An element's sites are numbered in the order in which the structure lists them.", "Wavevectors q are in the reciprocal axes of the conventional cell."], "caution": "Some of these results are doubtful; see the notes after them.", "values": {"conductivity_W_per_m_K": 0.84, "conductivity_by_axis_W_per_m_K": {"a": 0.67, "b": 0.6, "c": 1.3}, "isotopically_pure_conductivity_W_per_m_K": 0.84, "conductivity_in_100_nm_grains_W_per_m_K": 0.65, "conductivity_by_axis_within_one_100_nm_grain_W_per_m_K": {"a": 0.47, "b": 0.47, "c": 1.0}, "frequency_below_which_heat_is_carried_in_100_nm_grains_cm-1": {"50%": 40, "90%": 103}, "percent_of_heat_by_the_lowest_three_branches_in_100_nm_grains": 43, "lattice_thermal_diffusivity_mm2_per_s": 0.54, "isochoric_heat_capacity_MJ_per_m3_K": 1.55, "heat_carriers": {"median_free_path_nm": 19, "median_speed_km_per_s": 1.5, "median_lifetime_ps": 13, "percent_of_heat_capacity_that_carries_half_the_heat": 0.4}, "heat_carriers_along_the_best_direction": {"median_speed_km_per_s": 1.1, "median_lifetime_ps": 4.7, "percent_of_heat_capacity_that_carries_half_the_heat": 1.2}, "heat_carriers_along_the_worst_direction": {"median_speed_km_per_s": 1.3, "median_lifetime_ps": 18, "percent_of_heat_capacity_that_carries_half_the_heat": 0.12}, "frequency_below_which_heat_is_carried_cm-1": {"50%": 23, "90%": 93}, "percent_of_heat_by_frequency_cm-1": {"0 to 20": 40, "20 to 40": 23, "40 to 60": 12, "60 to 80": 12, "80 to 100": 4, "100 to 120": 2, "120 to 140": 0, "140 to 160": 0, "160 to 180": 0, "180 to 200": 1, "over 200": 4}, "percent_of_heat_by_branch": {"1": 26, "2": 18, "3": 14, "4": 1, "5": 1, "6": 1, "7 to 84": 38}, "modes_that_carry_the_most_heat": [{"branch": 1, "at": "q = (0, 0, 1/13)", "equivalent_wavevectors": 2, "frequency_cm-1": 12, "speed_km_per_s": 1.8, "lifetime_ps": 120, "percent_of_heat": 6.3}, {"branch": 1, "at": "q = (1/5, 0, 0)", "equivalent_wavevectors": 2, "frequency_cm-1": 10, "speed_km_per_s": 1.8, "lifetime_ps": 140, "percent_of_heat": 5.4}, {"branch": 3, "at": "q = (0, 0, 1/13)", "equivalent_wavevectors": 2, "frequency_cm-1": 24, "speed_km_per_s": 3.4, "lifetime_ps": 27, "percent_of_heat": 4.9}, {"branch": 3, "at": "q = (1/5, 0, 0)", "equivalent_wavevectors": 2, "frequency_cm-1": 19, "speed_km_per_s": 3.1, "lifetime_ps": 31, "percent_of_heat": 3.6}, {"branch": 2, "at": "q = (1/5, 0, 1/13)", "equivalent_wavevectors": 4, "frequency_cm-1": 17, "speed_km_per_s": 1.8, "lifetime_ps": 34, "percent_of_heat": 2.9}, {"branch": 2, "at": "q = (1/5, 1/3, 1/13)", "equivalent_wavevectors": 8, "frequency_cm-1": 22, "speed_km_per_s": 1.7, "lifetime_ps": 18, "percent_of_heat": 2.7}, {"branch": 1, "at": "q = (1/5, 1/3, 1/13)", "equivalent_wavevectors": 8, "frequency_cm-1": 18, "speed_km_per_s": 1.5, "lifetime_ps": 24, "percent_of_heat": 2.6}, {"branch": 2, "at": "q = (0, 1/3, 1/13)", "equivalent_wavevectors": 4, "frequency_cm-1": 18, "speed_km_per_s": 1.6, "lifetime_ps": 32, "percent_of_heat": 2.6}], "heat_capacity_weighted_anharmonic_linewidth_percent_of_frequency": 4.4, "cubic_forces_at_classical_thermal_displacements_percent_of_harmonic": 22, "four_phonon_percent_of_heat_carrying_phonons_scattering": 17, "tunnelling_percent_of_conductivity": 18}, "structure": {"cell": {"a": 12.132, "b": 14.986, "c": 3.9}, "sites": [["In", "4g", 0.0274, 0.1889, 0], ["In", "4g", 0.106, 0.4242, 0], ["In", "4g", 0.1412, 0.0288, 0], ["In", "4g", 0.1618, 0.7062, 0], ["S", "4g", 0.3394, 0.095, 0], ["S", "4g", 0.3368, 0.4242, 0], ["S", "4g", 0.3573, 0.766, 0]], "relaxed_in": "r²SCAN+rVV10", "starting_structure": "a guess, made by putting other elements into another crystal's structure, and relaxing or resizing it with learned potentials"}, "ground_state": {"method": "r²SCAN+rVV10", "program": "dft", "energy_above_hull_meV_per_atom": 21, "magnetic_order": "none"}, "notes_on_the_results": {"notes": ["The conductivity would be 20% higher without four-phonon scattering, and unchanged in the relaxation-time approximation.", "Our own correction for the longest sound waves, which phono3py's mesh samples poorly, gives 15% of the conductivity.", "The grains' walls are taken to scatter every phonon. The conductivity in grains includes 0.15 W/(m K) of tunnelling, which was calculated again with the walls' scattering added to the modes' widths. The values by axis within one grain include tunnelling.", "Tunnelling isn't calculated again for the mean values without four-phonon scattering and with one isotope of each element, but is held at 0.15 W/(m K).", "By the fitted force constants, the lowest optical mode at Γ is 27 cm⁻¹, moving the atoms mostly along c, with 98% of its kinetic energy on In (87% on In2); and the lowest mode of the waves that double the cell, at q = (0, 1/2, 0), is 21 cm⁻¹, moving the atoms mostly along a, with 84% of its kinetic energy on In (25% on In1 and 25% on In4) and 16% on S. Under 40 cm⁻¹ the fit can be off by tens of cm⁻¹, and can hide a weak instability. A mode can be low because its atoms are heavy, so these shares needn't show which atom is held most loosely.", "At 300 K its phonons are strongly damped. Heat then also shifts their frequencies, which is left out, and can change the value by a third or more.", "A separate calculation of its harmonic spectrum, by frozen waves, found no imaginary mode at its own wavevectors.", "The remaining notes are on the crystal's structure and ground state.", "At its size, the gap in r²SCAN+rVV10 is typically 20 to 40% too narrow, by our tests, and can be under half the real one."]}, "run_times": {"this_property": ["Drawing of randomly displaced supercells: 2 s on 4 vCPUs (AMD EPYC).", "r²SCAN+rVV10 single point, 54 runs: from 14 s (84 atoms, 5 k-points) to 1.8 min (140 atoms, 2×2×2 k-mesh) on 16 vCPUs, summing to 32 min.", "r²SCAN DFPT permittivity and Born charges with their ground state (28 atoms, 56 k-points, 260-point k-mesh for the density and further k-points of its own for the field's response): 6.4 min on 16 vCPUs (AMD EPYC).", "phono3py and FourPhonon, phonon Boltzmann transport with three-phonon scattering and randomly sampled four-phonon processes, after a fit of force constants to given forces (28 atoms, 195 three-phonon q-points): 5.8 min on 16 vCPUs (AMD EPYC).", "Together these used 12 vCPU-hours."]}}